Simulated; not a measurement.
{"formula": "Na3Ac2USe6", "space_group": "C2/m", "property": "magnetic ordering temperature, exchange couplings and magnons", "method": {"name": "r²SCAN+rVV10 fit to collinear orders' energies, with a classical Monte Carlo", "program": "The DFT code and UppASD 6.0.2", "known_error": "Our tests had too few crystals with such spins to give its error."}, "notes": ["These values belong to the calculated collinear order, which may well not be the real one, and another order would have others.", "The couplings are from the energies of collinear orders, with the relaxed crystal held. 10 runs were made, in cells of up to 24 atoms. The k-meshes have 30 to 40 points.", "The Curie–Weiss temperature is much rougher than an ordering temperature, and can have the wrong sign where couplings compete.", "With the same couplings, quantum spins S would have mean-field and Curie–Weiss temperatures (S + 1)/S times as large as these classical ones.", "The remaining notes are on the crystal's structure and ground state.", "A partly filled 5f shell has several states in r²SCAN, and a calculation can end in one that is up to 0.1 eV per atom above the lowest, with another gap and another ranking of the magnetic orders.", "The ground state's moments on uranium are the spins alone, without the orbital moments that spin–orbit coupling brings. The real moments on uranium, and their order, may be quite different, or they may vanish.", "r²SCAN puts the filled 5f levels of uranium too high and the empty ones too low, so the real gap may be much wider than r²SCAN's.", "The ground state's two gaps alone don't show whether spin–orbit coupling has inverted the bands.", "With spin–orbit coupling a gap in r²SCAN+rVV10 is usually too narrow, unless the bands are inverted, so it needn't be nearer the real one than the gap without.", "r²SCAN+rVV10 can choose the wrong magnetic order, or give one to a crystal that really has none."], "caution": "Some of these results are doubtful; see the notes after them.", "structure": {"cell": {"a": 18.753, "b": 4.399, "c": 8.573, "beta": 100.8}, "sites": [["Na", "2a", 0, 0, 0], ["Na", "4i", 0.3345, 0, 0.6689], ["Ac", "4i", 0.3347, 0, 0.172], ["U", "2c", 0, 0, 0.5], ["Se", "4i", 0.1615, 0, 0.5743], ["Se", "4i", 0.166, 0, 0.0827], ["Se", "4i", 0.4986, 0, 0.7353]], "relaxed_in": "r²SCAN+rVV10", "starting_structure": "a calculated one from the Alexandria database"}, "values": {"curie_temperature_K": null}, "ground_state": {"method": "r²SCAN+rVV10", "program": "dft", "energy_above_hull_meV_per_atom": 10, "magnetic_order": "ferromagnetic", "kind_of_order_is_decided_in_this_method": false}, "notes_on_the_results": {"notes": ["The fit is too poor for any of the figures below to be given as a value. Such a misfit comes from couplings of more than two spins, from orbitals that are filled differently in different orders, or from longer couplings than could be fitted.", "They are fitted to E = −Σ J e·e over pairs of unit vectors, so a positive J favours parallel spins. There are 3 couplings, out to 9.6 Å, which take in those of longer bonds. Of the couplings, 2 are too small to tell from none, and taken as none. The fit has no separate term for one bond within that reach, at 8.80 Å, so its coupling is either missing or taken in by others. The model lacks a coupling between spins two steps apart along a row of neighbours, at 8.8 Å, which no order in a merely doubled cell can show. The fit misses the energies by 3.6 meV per spin, where those energies span 15 meV per spin. The spins are U 3.0 μB, by the orders' net moments. Spin–orbit coupling is left out, and the functional describes the f moments of U badly, so what follows may be far from the truth.", "The chief couplings in meV, each with the first atom's number of such neighbours: U–U +4.67 (2 at 4.40 Å).", "All of one atom's couplings add up to: U +9.34 meV.", "In the model this order is stable against every small turn, so no spiral, canting or other order lies lower.", "In a classical Monte Carlo (UppASD) it orders at 1.1 K, against 36 K in mean field. Its couplings of over a twentieth of the strongest join the spins only into chains. The Monte Carlo's figure then rests on what little holds the order together, and on the shape of the sample that was simulated, so it isn't given as a value. Whether and where the real crystal orders would also depend on quantum fluctuations and on the anisotropy, which is left out. The Curie–Weiss temperature is +36 K for these classical spins.", "Magnons, by UppASD's linear spin-wave theory without anisotropy: their band is 12 meV wide, and some spins twist almost freely, at least in one direction, so no stiffness is given for the long waves.", "The remaining notes are on the crystal's structure and ground state.", "The magnetic order is undecided, since the lowest states are too close to rank with confidence."]}, "run_times": {"this_property": ["r²SCAN+rVV10 single point, 10 runs (24 atoms, spin-polarised): from 67 s (30 k-points) to 30 min (36 k-points) on 16 vCPUs, summing to 89 min.", "UppASD, classical Heisenberg Monte Carlo temperature scan with the model's ground state and spin waves (1 spin and 1 coupling per cell, supercells of some thousands of spins): 31 s on 16 vCPUs (AMD EPYC).", "Together these used 24 vCPU-hours."]}}